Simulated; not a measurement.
{"material": "Fd-3m YIr₂(111) on C2/m Pt₃Si(110)", "family": "joints between two conductors", "design": {"substrate": "Pt3Si", "film": "YIr2", "fit": 1}, "method": "One abrupt interface between two stoichiometric slabs in vacuum, at 0 K, with the film strained to the substrate. Indices are on the axes of each space group's standard setting. Each crystal was relaxed beforehand in r²SCAN+rVV10 in VASP. The learned potential PET-MAD ranked its faces and endings, and with D3 chose the arrangement, and but for magnetic metals and some other magnets set the film's thinning and inner displacements and each slab's far face, which DFT holds as they are. r²SCAN+rVV10 in our DFT code (PAW, 480 eV, dipole correction) relaxed up to 6 Å on each side of the interface, and the same atoms of each slab alone, for up to three pairs of endings. The values are those of the pair with the highest work of separation less the cost of its two cuts, which is the potential's less what the bare slabs gain in DFT.", "check_against_measurements": {"summary": "The works were compared with published values for 30 pairs. The 6 pairs of solid elements, whose values rest on estimated surface energies, were 0.27 J/m² off (root mean square), but the 24 of a metal on a carbide, nitride or boride, mostly measured as liquid drops and then raised by 28% (the median by which the solid metals' calculated surface energies exceed their liquids' measured surface tensions), were 1.3 J/m² too high on average, and their differences hardly beat predicting none (1.15 against 1.26 J/m²). The work functions of 41 faces, nearly all of elements, were 0.31 eV off, and 0.11 eV too low on average. Works between other compounds, and the distance, are unchecked. About a fifth of the library was added after this comparison: most of its magnets, ordered alloys and semimetals, every crystal of over 24 atoms, and those with Pr, Nd or a noble gas.", "properties": {"work of separation": {"bar": "missed, with an error in a change of 1.18 J/m², against a bar of 0.45 and 1.44 for predicting no change", "least_change_taken_as_resolved": "1.45 J/m²"}, "contact potential": {"bar": "missed, with an error in a change of 0.41 eV, against a bar of 0.30 and 0.82 for predicting no change", "least_change_taken_as_resolved": "0.45 eV"}}}, "warnings": ["Nothing tests how far the two crystals would react in time, or whether this interface could be grown. Other faces, endings or oxygen contents can give very different values."], "substrate": {"formula": "Pt3Si", "space_group": "C2/m", "lattice_lengths_A": [7.682, 7.844, 5.382], "face": "(110)", "cells_in_the_ending": 1, "outer_planes_before_relaxing": "Pt₂Si, Pt at 0.5 Å, Pt at 2.1 Å, Pt₂Si at 2.6 Å", "on_the_relaxed_bare_face": "each element's outermost atom lies at a depth of 0.0 Å for Si and 0.0 Å for Pt", "bare_work_function_eV": 5.5}, "film": {"formula": "YIr2", "space_group": "Fd-3m", "lattice_lengths_A": [7.514, 7.514, 7.514], "face": "(111)", "cells_in_the_ending": 1, "outer_planes_before_relaxing": "Y, Ir at 0.5 Å, Y at 1.1 Å, Ir₃ at 2.7 Å", "on_the_relaxed_bare_face": "each element's outermost atom lies at a depth of 0.0 Å for Y and 0.4 Å for Ir", "note": "The lattice lengths are the unstrained crystal's, and the bare levels the strained film's.", "bare_work_function_eV": 3.82}, "fit": "1 cell of YIr₂(111) on 1 of Pt₃Si(110), with [1-10] along [001], in 26.0 Å² and 42 atoms; the film is strained by +5.0% and +1.1% in the plane and −2.1% along its normal", "values": {"work_of_separation_J_per_m2": 4.42, "shortest_distance_across_A": 2.36, "contact_potential_eV": -1.68}, "standard_errors": {"work_of_separation_J_per_m2": 0.11, "shortest_distance_across_A": 0.02}, "definitions": {"work_of_separation_J_per_m2": "The energy to part the interface into two relaxed slabs, with the film still strained.", "shortest_distance_across_A": "The shortest distance between an atom of the substrate and one of the film.", "contact_potential_eV": "The film's work function less the substrate's, on the bare faces that join.", "standard_errors": "Rough allowances for tied endings, a field in a slab, charge in r²SCAN's bands or a semimetal's gap on the k-mesh. They aren't statistical, and leave out the method's own error."}, "search": ["the learned potential PET-MAD, with D3's dispersion, relaxed 96 placings of 6 pairs of endings, and has a work of separation of 4.44 J/m² for this one", "Pt₃Si ends, before relaxing and in one cell of its face, in Pt₂Si, Pt at 0.5 Å, Pt at 2.1 Å, Pt₂Si at 2.6 Å", "YIr₂ ends, before relaxing and in one cell of its face, in Y, Ir at 0.5 Å, Y at 1.1 Å, Ir₃ at 2.7 Å"], "other_endings": ["in the same DFT with Pt₃Si ending in Pt, Pt₂Si at 0.4 Å, Pt₂Si at 2.4 Å, Pt at 2.9 Å, which ranks 0.17 J/m² behind: contact potential −1.67 eV and work of separation 4.20 J/m², with a bare work function of 5.50 eV for Pt₃Si and Ir–Si nearest across (its joined cell's furthest atom, of Pt, moved 0.38 Å)", "in the same DFT with Pt₃Si ending in Pt, Pt₂Si at 0.4 Å, Pt₂Si at 2.4 Å, Pt at 2.9 Å and YIr₂ ending in Ir, Y at 0.5 Å, Ir₃ at 2.2 Å, which ranks 0.36 J/m² behind: contact potential −1.96 eV and work of separation 3.96 J/m², with a bare work function of 5.50 eV for Pt₃Si, a bare work function of 3.54 eV for YIr₂ and Ir–Si nearest across (its joined cell's furthest atom, of Pt, moved 0.18 Å)", "another pair of endings ties with the first, in this ranking or in the potential's alone, so its values could have come first"], "bonding": "shortest distance across 2.36 Å (Ir–Si, the film's atom first); contacts within 1.17 times their covalent radii and 0.7 Å of both atoms' shortest: Ir–Si 3.9 per nm² at 2.36 Å, Y–Pt 19.3 per nm² at 2.73–3.13 Å, Ir–Pt 7.7 per nm² at 2.84–2.89 Å", "structure": {"cell_A": [[5.382, 0.0, 0.0], [-2.621, 4.823, 0.0], [0.0, 0.0, 38.4]], "symbols": "Si Pt Pt Pt Pt Pt Pt Si Si Pt Pt Pt Pt Pt Pt Si Si Pt Pt Pt Pt Pt Pt Si Ir Ir Ir Y Ir Y Ir Ir Ir Y Ir Y Ir Ir Ir Y Ir Y", "substrate_atoms": 24, "positions_from_the_learned_potential_A": [[1.6, 2.65, 7.0], [-0.7, 2.63, 7.0], [2.68, 4.75, 7.15], [2.62, 0.52, 7.23], [2.88, 2.8, 9.11], [0.17, 3.5, 9.48], [0.92, 0.82, 9.58], [4.0, 0.71, 9.22], [-0.95, 4.21, 11.46], [2.09, 4.2, 11.47], [2.83, 1.53, 11.52], [0.14, 2.1, 11.93], [0.14, 4.44, 13.61], [0.08, 0.19, 14.01], [3.56, 2.34, 14.04], [1.23, 2.34, 14.07], [4.26, 0.88, 15.95], [1.97, 0.93, 16.02], [0.05, 3.1, 16.05], [2.75, 3.6, 16.52], [0.07, 1.11, 17.97], [2.71, 1.63, 18.69], [0.72, 3.77, 18.69], [-1.65, 3.86, 18.78], [-1.5, 4.14, 31.39], [2.52, 1.83, 31.37], [1.21, 4.15, 31.4], [-0.17, 1.74, 30.25], [2.49, 0.16, 29.34], [2.53, 3.38, 28.92], [3.86, 1.02, 27.31], [-0.17, 3.37, 27.3], [1.12, 1.01, 27.31], [2.52, 3.41, 25.67], [-0.2, 1.82, 25.13], [2.46, 0.22, 24.69], [1.16, 2.64, 23.05], [5.13, 0.17, 23.03], [3.8, 2.61, 23.03], [2.47, 0.16, 21.44], [2.56, 3.48, 20.83], [-0.22, 1.8, 20.6]], "relaxed_positions_A": [[1.6, 2.65, 7.0], [-0.7, 2.63, 7.0], [2.68, 4.75, 7.15], [2.62, 0.52, 7.23], [2.88, 2.8, 9.11], [0.17, 3.5, 9.48], [0.92, 0.82, 9.58], [4.0, 0.71, 9.22], [-0.95, 4.21, 11.46], [2.09, 4.2, 11.47], [2.83, 1.53, 11.52], [0.14, 2.1, 11.93], [0.14, 4.44, 13.61], [0.08, 0.17, 14.0], [3.56, 2.33, 14.06], [1.23, 2.32, 14.07], [4.26, 0.87, 15.94], [1.95, 0.94, 16.04], [0.07, 3.1, 16.05], [2.77, 3.6, 16.55], [0.04, 1.14, 17.98], [2.68, 1.63, 18.73], [0.7, 3.77, 18.7], [-1.68, 3.88, 18.81], [-1.5, 4.16, 31.41], [2.52, 1.85, 31.4], [1.21, 4.17, 31.43], [-0.17, 1.77, 30.28], [2.49, 0.19, 29.37], [2.53, 3.4, 28.95], [3.86, 1.04, 27.33], [-0.17, 3.39, 27.32], [1.12, 1.03, 27.33], [2.52, 3.43, 25.7], [-0.19, 1.86, 25.14], [2.45, 0.24, 24.74], [1.17, 2.65, 23.08], [5.12, 0.17, 23.07], [3.79, 2.57, 23.05], [2.48, 0.17, 21.45], [2.6, 3.52, 20.86], [-0.21, 1.83, 20.61]], "largest_force_eV_per_A": 0.028}, "run_times": ["structure search with the learned potential PET-MAD and D3 (42 atoms): 109 s on 16 vCPUs (Intel Xeon).", "r²SCAN+rVV10 relaxation of a slab in our DFT code, 7 runs (18 to 42 atoms): 41 to 369 s each on 16 vCPUs (Intel Xeon).", "r²SCAN+rVV10 single point of a slab in our DFT code, 7 runs (18 to 42 atoms): 28 to 267 s each on 16 vCPUs (AMD EPYC, Intel Xeon)."]}